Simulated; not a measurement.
{"material": "A free film of antipolar orthorhombic (Pbca) HfO2 with (100) faces, 6 layers of cations thick, at its crystal's own lattice, with 1 × (O replaced by 2 F) on each face of the cell", "series": ["A free film of antipolar orthorhombic (Pbca) HfO2 with (100) faces, 6 layers of cations thick, at its crystal's own lattice, with both faces ended alike. What changes is the ending.", "A free film of HfO2 with faces that come from the fluorite cube's {100}, 6 layers of cations thick, at its crystal's own lattice, with 1 × (O replaced by 2 F) on each face of the cell. What changes is the phase and its face.", "A free film of a compound in the phase antipolar orthorhombic (Pbca) with (100) faces, 6 layers of cations thick, at its crystal's own lattice, with 1 × (O replaced by 2 F) on each face of the cell. What changes is the compound.", "A free film of antipolar orthorhombic (Pbca) HfO2 with (100) faces, 6 layers of cations thick, at its crystal's own lattice, with n × (O replaced by 2 F) on each face of the cell. What changes is the number n."], "method": "Plane-wave PAW DFT in VASP 6.6.1, with static nuclei and a 600 eV cutoff, on a neutral periodic film of Hf12O22F4 with 14 Å of vacuum and a dipole correction. It was cut from the crystal's r²SCAN+rVV10 structure (indexed on a cell of 9.976, 5.215 and 5.042 Å at 90.0°, 90.0° and 90.0°), with a face of 5.042 × 5.215 Å at 90.0°. Energies are on a 2×2 k-mesh that is shifted off Γ. Levels are on a 2×2 one with Γ, which can miss a band's edge, and so are HSE06's energies, as differences from r²SCAN+rVV10's. One-shot HSE06 is HSE06's energy and levels on r²SCAN+rVV10's orbitals, without self-consistency. There is no vibrational energy, substrate or electrode. The learned potential PET-MAD, with an electrostatic term of ours, relaxed 572 arrangements of a face on 2 cuts of the crystal, with the inside held, and then 64 whole films. With its steps, r²SCAN+rVV10 relaxed 3 structures, and this is the lowest that keeps the phase. The others ended +0.06 and +0.13 eV from it. No larger cell was searched, and no other phase unless the film fell into it. Every atom was free, with no symmetry. The other functionals' values are single points on that structure and on its crystal's. By our own marks, a film keeps its phase if at most a twentieth of its middle layers' bonds break, as few are new, and as vectors they lie within 0.35 Å of the crystal's on average. A bond that moves by over 1.2 Å counts as broken.", "known_errors": ["We have no measured energy for this sort of ending.", "The crystals' ionisation energies in HSE06, one-shot or self-consistent, against 9 from photoemission on oxides and GaN: 7% off on average (our mark is 10%), and 3 are too large in size; the changes between them are 71% off (mark 50%), and 24 of 27 go the right way. This missed our marks.", "A search with twice the effort, from another seed, found a lower form, by over 0.02 J/m², in 3 of 34 films with an ending or moved ions that keep their phase. The largest gain was 0.09 J/m², or 8% of their mean surface energy.", "The records give the forms so found, but a film with no such start may have missed as much.", "In PBEsol, Quantum ESPRESSO's energies for each area differ from VASP's by 1.1% on average, in 82 of our bare films.", "On average over the 348 of our bare HfO2 films that had both, one-shot HSE06 differs from self-consistent HSE06 by 0.3% in the energy for each area, +0.05 eV (+0.6%) in the ionisation energy and +0.13 eV (+2.5%) in the gap.", "Another code, our DFT code, with its own PAW files, puts the polar, antipolar and tetragonal crystals' r²SCAN+rVV10 energies over the monoclinic's within 2.1 meV per cation of VASP's, and within 3.5%."], "doubts": ["Some of these results are doubtful; see the notes after them."], "thickness_at_the_crystal's_density_nm": 1.5, "r²SCAN+rVV10_phase": "Of the 40 bonds that its middle has as cut, it has broken 0, and it has made 0 new. As vectors they lie 0.02 Å from the crystal's. The coordination there is 6.9. So it keeps its phase.", "energies": {"about": "The film's energy over that of its crystal and the gases, for the area of its two faces, so it's their mean. The cell takes up 4 HF and gives off 2 H2O, as free molecules at 0 K.", "surface_energy_J_per_m2": {"r²SCAN+rVV10": 0.676, "r²SCAN": 0.457, "PBEsol": 0.471, "LDA": 0.548, "one-shot HSE06": 0.431, "HSE06": 0.424, "spread_as_percent_of_the_main_value": 37}, "the_compound's_usual_phase": "monoclinic (P2₁/c)", "the_film's_energy_over_that_phase's_crystal_and_the_gases_meV_per_cation": {"r²SCAN+rVV10": 208.9, "r²SCAN": 169.0, "PBEsol": 171.0, "LDA": 178.9, "one-shot HSE06": 174.7, "HSE06": 173.8}, "its_own_crystal's_part_of_that_meV_per_cation": {"r²SCAN+rVV10": 24.0, "r²SCAN": 44.1, "PBEsol": 42.3, "LDA": 28.9, "one-shot HSE06": 56.9, "HSE06": 57.8}, "coverage": "3.80 × (O replaced by 2 F) per nm²", "energy_of_the_change_from_the_bare_film_eV": {"for": "each (O replaced by 2 F)", "r²SCAN+rVV10": -2.781, "r²SCAN": -2.717, "PBEsol": -2.425, "LDA": -2.658, "one-shot HSE06": -2.506, "HSE06": -2.506, "methods_agree_on_the_sign": "yes"}}, "r²SCAN+rVV10_stress": {"about": "The film's stress beyond its crystal's, as the mean of its two faces. It's positive where a face would shrink, and x is along the cell's first axis.", "surface_stress_N_per_m": {"xx": -1.5, "yy": 0.64, "xy": 0.0}}, "levels_eV": {"the_top's_vacuum_over_the_bottom's": {"r²SCAN+rVV10": 0.0, "r²SCAN": 0.0, "PBEsol": 0.0, "LDA": 0.0, "HSE06": 0.0}, "about_the_edges": "Against the vacuum beside each face. The film's own edges are its last filled and first empty levels, wherever in the film they lie. The crystal's edges are those of the bulk, placed by the mean potential at the middle layers' cations, so they leave out surface states and confinement.", "the_film's_own_edges": {"r²SCAN+rVV10": {"top": {"ionisation_energy": 9.06, "electron_affinity": 4.21}, "bottom": {"ionisation_energy": 9.06, "electron_affinity": 4.21}, "gap": 4.84}, "one-shot HSE06": {"top": {"ionisation_energy": 9.83, "electron_affinity": 3.71}, "bottom": {"ionisation_energy": 9.83, "electron_affinity": 3.71}, "gap": 6.12}, "HSE06": {"top": {"ionisation_energy": 9.88, "electron_affinity": 3.89}, "bottom": {"ionisation_energy": 9.88, "electron_affinity": 3.89}, "gap": 5.99}}, "the_crystal's_edges": {"r²SCAN+rVV10": {"top": {"ionisation_energy": 9.21, "electron_affinity": 4.29}, "bottom": {"ionisation_energy": 9.21, "electron_affinity": 4.29}, "gap": 4.92}, "one-shot HSE06": {"top": {"ionisation_energy": 9.97, "electron_affinity": 3.79}, "bottom": {"ionisation_energy": 9.97, "electron_affinity": 3.79}, "gap": 6.18}, "HSE06": {"top": {"ionisation_energy": 10.06, "electron_affinity": 3.97}, "bottom": {"ionisation_energy": 10.06, "electron_affinity": 3.97}, "gap": 6.09}}, "change_in_the_crystal's_ionisation_energy_from_the_bare_film_as_the_faces'_mean": {"r²SCAN+rVV10": 1.23, "one-shot HSE06": 1.23, "HSE06": 1.33, "methods_agree_on_the_sign": "yes"}}, "r²SCAN+rVV10_structure": {"about": "Coordinations are Hoppe's effective ones, with their weighted bond lengths. An anion's charge is Bader's, with its hydrogens'. A face's anions are those down to 1.2 Å under its outer layer of cations.", "space_group_within_0.05_A": "P2_1", "its_cut_leaves_two_like_faces": true, "the_crystal": {"coordination": 6.9, "bond_A": 2.132, "bader_charge_e": 2.66, "anions": ["8 O on 3 cations at 2.10 Å, -1.32 e", "8 O on 4 cations at 2.17 Å, -1.34 e"]}, "layers_of_cations_from_the_top": {"coordination": [5.8, 6.8, 6.9, 6.9, 6.8, 5.8], "bond_A": [2.071, 2.131, 2.134, 2.134, 2.131, 2.071], "bader_charge_e": [2.65, 2.66, 2.66, 2.66, 2.66, 2.65]}, "spacings_between_them_A": [2.315, 2.691, 2.3, 2.691, 2.314], "their_changes_from_the_crystal's_percent": [0.6, 0.1, 0.0, 0.1, 0.6], "each_face's_anions_and_any_foreign_ones_inside": {"top": ["1 F on 1 cation at 1.91 Å, -0.69 e", "1 F on 2 cations at 2.09 Å, -0.74 e", "1 O on 2 cations at 1.96 Å, -1.20 e", "2 O on 4 cations at 2.19 Å, -1.35 e"], "bottom": ["1 F on 1 cation at 1.91 Å, -0.69 e", "1 F on 2 cations at 2.09 Å, -0.74 e", "1 O on 2 cations at 1.96 Å, -1.20 e", "2 O on 4 cations at 2.19 Å, -1.35 e"]}, "cell_A": [[5.042, 0.0, 0.0], [0.0, 5.215, 0.0], [0.0, 0.0, 29.5]], "fractional_positions": {"F": "0.6194 0.8561 0.7628; 0.5857 0.3712 0.7423; 0.9169 0.8712 0.2578; 0.8827 0.3560 0.2372", "O": "0.0809 0.1929 0.7414; 0.9983 0.7435 0.6813; 0.5023 0.7644 0.6754; 0.5041 0.2434 0.6634; 0.0059 0.2655 0.6572; 0.8775 0.8727 0.5986; 0.3699 0.6218 0.5982; 0.3753 0.1236 0.5716; 0.8669 0.3765 0.5698; 0.5032 0.7362 0.5082; 0.0043 0.7595 0.5077; 0.4987 0.2595 0.4923; 0.9998 0.2362 0.4919; 0.6360 0.8765 0.4302; 0.1277 0.6235 0.4285; 0.1331 0.1218 0.4018; 0.6255 0.3727 0.4015; 0.4971 0.7655 0.3428; 0.9988 0.7433 0.3367; 0.0006 0.2644 0.3246; 0.5046 0.2434 0.3187; 0.4215 0.6925 0.2587", "Hf": "0.7609 0.0418 0.7126; 0.2511 0.4536 0.7047; 0.2490 0.9641 0.6305; 0.7449 0.5412 0.6299; 0.2450 0.4626 0.5390; 0.7472 0.0348 0.5390; 0.7558 0.5349 0.4610; 0.2579 0.9627 0.4610; 0.7579 0.0412 0.3701; 0.2538 0.4641 0.3696; 0.2517 0.9535 0.2954; 0.7420 0.5418 0.2874"}}, "notes_on_the_results": {"doubts": ["The bare film that its change counts from is only metastable, 0.37 J/m² over one that has left the phase, in r²SCAN+rVV10."]}, "run_times": ["a crystal's r²SCAN+rVV10 relaxation in VASP, with steps from PET-MAD, 2 runs (12 to 24 atoms): 473 to 482 s each on 16 vCPUs (AMD EPYC).", "a search of the faces with the learned potential PET-MAD, 7 runs (36 to 38 atoms): 111 to 278 s each on 16 vCPUs (AMD EPYC, Intel Xeon).", "a film's r²SCAN+rVV10 relaxation in VASP, with steps from PET-MAD, 10 runs (36 to 38 atoms): 342 to 1,116 s each on 16 vCPUs (AMD EPYC, Intel Xeon).", "relaxations with the learned potential PET-MAD, 9 runs (36 to 38 atoms): 17 to 121 s each on 8 vCPUs (AMD EPYC, Intel Xeon).", "a film's single points in VASP, in r²SCAN+rVV10, r²SCAN, PBEsol and the LDA, with Bader's charges by critic2, 2 runs (36 to 38 atoms): 494 to 777 s each on 16 vCPUs (AMD EPYC, Intel Xeon).", "a film's one-shot HSE06 single point in VASP, after one in r²SCAN+rVV10, 2 runs (36 to 38 atoms): 306 to 318 s each on 16 vCPUs (AMD EPYC).", "a film's HSE06 single point in VASP, after one in r²SCAN+rVV10, 2 runs (36 to 38 atoms): 1,150 to 2,350 s each on 32 vCPUs (AMD EPYC, Intel Xeon).", "a crystal's single points in VASP, in r²SCAN+rVV10, r²SCAN, PBEsol and the LDA, with Bader's charges by critic2 (24 atoms): 301 s on 8 vCPUs (AMD EPYC).", "a crystal's one-shot HSE06 single point in VASP, after one in r²SCAN+rVV10, 2 runs (24 atoms): 127 to 238 s each on 16 vCPUs (AMD EPYC, Intel Xeon).", "a crystal's HSE06 single point in VASP, after one in r²SCAN+rVV10, 3 runs (12 to 24 atoms): 583 to 3,796 s each on 32 vCPUs (AMD EPYC).", "a crystal's single points in VASP, in r²SCAN+rVV10, r²SCAN, PBEsol and the LDA, with Bader's charges by critic2, 2 runs (12 to 24 atoms): 176 to 325 s each on 16 vCPUs (AMD EPYC).", "a crystal's one-shot HSE06 single point in VASP, after one in r²SCAN+rVV10 (12 atoms): 135 s on 8 vCPUs (AMD EPYC).", "a molecule's r²SCAN+rVV10 relaxation in VASP, and its single points in the other functionals, 2 runs (2 to 3 atoms): 457 to 496 s each on 16 vCPUs (AMD EPYC)."]}